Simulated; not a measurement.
{"formula": "La6MnTe2", "space_group": "P-62m", "property": "magnetic moments under pressure", "method": {"name": "r²SCAN+rVV10, from cells of slightly less and more volume with the shape and atoms relaxed, at 0 K", "program": "dft", "known_error": "In our tests of r²SCAN on three strongly magnetic metals, the net moment's fall with pressure was within 12% of the measured one in two of them, but three times too small in YFe₂, and in 29 crystals whose d ln m/d ln V was 1 or more, another meta-GGA found no magnetic order in half, and typically differed by a factor of two in the rest."}, "notes": ["The values leave out spin–orbit coupling.", "The remaining notes are on the crystal's structure and ground state.", "r²SCAN+rVV10 can give a metal moments that are too large, or that the real one lacks, and can choose the wrong order."], "structure": {"cell": {"a": 8.753, "c": 4.321}, "sites": [["La", "3f", 0.4154, 0, 0], ["La", "3g", 0.753, 0, 0.5], ["Mn", "1a", 0, 0, 0], ["Te", "2d", "1/3", "2/3", 0.5]], "relaxed_in": "r²SCAN+rVV10", "starting_structure": "a calculated one from the Alexandria database"}, "values": {"log_moment_slope_with_log_volume": 1.83, "hydrostatic_bulk_modulus_GPa": 40.5}, "ground_state": {"method": "r²SCAN+rVV10", "program": "dft", "energy_above_hull_meV_per_atom": 41, "magnetic_order": "ferrimagnetic"}, "notes_on_the_results": {"notes": ["With 2% less and more volume (steps of 0.02 in ln V), and the shape and atoms relaxed, in the same magnetic order, the pressure changes by +0.85 and −0.77 GPa, which is a bulk modulus of 40.5 GPa. Each 1% of volume changes a by 0.27% and c by 0.46%.", "The integral of the spin density's size, which is 0.91 μB per atom, changes by −3.49% when squeezed and by +3.82% when stretched, so d ln m/d ln V is 1.83. The net moment changes by +0.150 and −0.204 μB per formula unit."]}, "run_times": {"this_property": ["r²SCAN+rVV10 relaxation in a fixed cell, 5 runs (9 atoms, 432 k-points, spin-polarised): from 46 s (1 step) to 2.6 min (3 steps) on 16 vCPUs (Intel Xeon), summing to 6.6 min."]}}